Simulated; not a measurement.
{"formula": "Zr3Ni4Bi2Sb2", "space_group": "I-42m", "property": "Bader charges", "method": {"name": "r²SCAN, with Bader's analysis of the density", "program": "our DFT code", "known_error": "In our tests on over 100 crystals, our DFT code's and VASP's mean charges of an element differed by 0.01 e in the median, and by about 0.3 e at most, in perchlorates, where our DFT code's match a calculation with all the electrons."}, "notes": ["A Bader charge is not an oxidation state: in a salt it's usually smaller, and in an alloy it also counts how the atoms share the space.", "Our own script averages the atoms' charges, and gives any maximum of the density on a bond between two like atoms of a non-metal or metalloid to those atoms.", "The values leave out spin–orbit coupling."], "caution": "The crystal's structure or ground state is in some doubt; see the notes after the results.", "structure": {"cell": {"a": 6.155, "c": 12.026}, "sites": [["Zr", "2a", 0, 0, 0], ["Zr", "4d", 0, 0.5, 0.25], ["Ni", "8i", 0.2365, 0.2365, 0.1256], ["Bi", "4e", 0, 0, 0.2686], ["Sb", "4c", 0, 0.5, 0]], "relaxed_in": "r²SCAN", "starting_structure": "a calculated one from the Open Quantum Materials Database"}, "values": {"mean_charges_e": {"Zr": 1.54, "Ni": -0.71, "Bi": -0.38, "Sb": -0.51}, "mean_basin_volumes_Å3": {"Zr": 15.0, "Ni": 16.7, "Bi": 28.6, "Sb": 29.5}}, "ground_state": {"method": "r²SCAN", "program": "our DFT code", "energy_above_hull_meV_per_atom": 20, "magnetic_order": "none"}, "notes_on_the_results": {"notes": ["The remaining notes are on the crystal's structure and ground state.", "The crystal lies 20 meV per atom above another structure of this formula, one from OQMD in space group I-42m too but with its atoms arranged differently.", "Without spin–orbit coupling, a narrow gap in r²SCAN of a compound of Sb, Te, Hg or Tl can be too wide as well as too narrow."]}, "run_times": {"this_property": ["Our DFT code, r²SCAN single point with Bader charges (11 atoms, 200 k-points): 37 s on 4 vCPUs (AMD EPYC)."]}}